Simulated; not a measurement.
{"formula": "Sr5Ge2Sb", "space_group": "I4/mcm", "property": "electric field gradients and quadrupole couplings", "method": {"name": "r²SCAN", "program": "dft", "known_error": "In our tests on 74 crystals, none a known magnet or with a U, 83 quadrupole couplings lay typically 10% from the measured ones, but small ones can be far off, and in four salts with nearly degenerate d orbitals Fe's Mössbauer splittings were mostly 1.6 to 3 times too large."}, "notes": ["The gradients are for atoms at rest. Vzz is the tensor's principal value of largest size. A coupling is the size of eQVzz/h, for the isotope's tabulated quadrupole moment Q (Stone, IAEA, INDC(NDS)-0833, 2021). A site's number counts its element's sites in the structure's order.", "Spin–orbit coupling is left out, which can move the gradients at and beside Sb. In our tests it moved some heavy elements' by next to nothing, and Bi's in Bi₂Se₃ by over half.", "The gradients are those of the magnetic state, whose order, uneven filling of the orbitals or slight distortion can give a site a gradient or an asymmetry that the structure's symmetry forbids. Where it makes a site's atoms differ, the largest is given. An NQR line leaves out the hyperfine field of that order, which would split it."], "caution": "Some of these results are doubtful; see the notes after them.", "values": {"sites": {"Sr1": {"Vzz_1e21_V_per_m2": 9.83, "asymmetry": 0.0, "isotope": "87Sr", "quadrupole_coupling_size_MHz": 72.5, "highest_NQR_line_MHz": 12.1}, "Sr2": {"Vzz_1e21_V_per_m2": 2.07, "asymmetry": 0.58, "isotope": "87Sr", "quadrupole_coupling_size_MHz": 15.2, "highest_NQR_line_MHz": 2.47}, "Ge": {"Vzz_1e21_V_per_m2": 14.2, "asymmetry": 0.15, "isotope": "73Ge", "quadrupole_coupling_size_MHz": 67.5, "highest_NQR_line_MHz": 11.2}, "Sb": {"Vzz_1e21_V_per_m2": 4.76, "asymmetry": 0.0, "Vzz_axis": "along c (towards a neighbouring Sr)", "isotope": "121Sb", "quadrupole_coupling_size_MHz": 62.5, "highest_NQR_line_MHz": 18.7}}}, "structure": {"cell": {"a": 8.32, "c": 15.572}, "sites": [["Sr", "4c", 0, 0, 0], ["Sr", "16l", 0.1697, 0.6697, 0.1401], ["Ge", "8h", 0.3844, 0.8844, 0], ["Sb", "4a", 0, 0, 0.25]], "relaxed_in": "r²SCAN", "starting_structure": "a calculated one from the Alexandria database"}, "ground_state": {"method": "r²SCAN", "program": "dft", "energy_above_hull_meV_per_atom": 0, "magnetic_order": "ferromagnetic", "kind_of_order_is_decided_in_this_method": false}, "notes_on_the_results": {"notes": ["By Löwdin's projections, Sb's p orbital along the axis of Vzz holds 1.31 electrons, and the two across it 1.35 each on average. These counts move charge from anions to cations, so they compare only between sites with like neighbours, and to about 0.03 electron. In our tests an imbalance of under 0.2 electron followed the gradient poorly.", "At Sr1, Sr2 and Ge, a coarser mesh of k-points may change the gradient by up to a quarter, or by 0.04 × 10²¹ V/m² where it is small.", "The remaining notes are on the crystal's structure and ground state.", "The magnetic order is undecided, since a rougher run with opposed spins, which are slight within the atomic spheres, ended near or below parallel spins and wasn't followed up. DFT often gives a metal weak moments that the real one lacks, so this one's may not be real."]}, "run_times": {"this_property": ["r²SCAN single point with electric field gradients, 2 runs (16 atoms, spin-polarised): 47 s (200 k-points) and 87 s (392 k-points) on 16 vCPUs (AMD EPYC).", "r²SCAN single point (16 atoms, 200 k-points, spin-polarised): 58 s on 16 vCPUs (AMD EPYC).", "Together these used 51 vCPU-minutes."]}}